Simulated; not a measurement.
{"formula": "GdMgGa", "space_group": "P-62m", "property": "orbital make-up of the electronic states", "method": {"name": "r²SCAN, with Löwdin's projections of the states", "program": "our DFT code", "known_error": "In our tests on 61 crystals, our DFT code and VASP agreed within 0.05 eV on a centre and 1 point on a share nine times in ten, but another choice of orbitals often changes a share by 10 to 60% of itself, and typically moves a centre by 0.1 eV, or by 0.3 for an early metal's d and 0.7 for a metal's p."}, "notes": ["Our DFT code projects the states on free atoms' orbitals, made orthogonal by Löwdin's method, and our own script averages over energy, so counts and shares are approximate.", "A shell's centre is the mean energy of the middle 80% of its filled states, over all its element's atoms, and its marks are the means around their 10% and 90% points. Its count includes its share of the bonds, so a formally empty shell has one too.", "r²SCAN puts Gd's filled 4f states about 3 eV too high, and its empty ones too low.", "Energies are from the Fermi level, and states are counted down to −12 eV, or −17 for Gd 5d, Ga 4s and Ga 4p. A shell may have gaps between its marks, so its centre is a mean and needn't be a level. Weight in a distant band can pull a mark far out, and the centre too.", "Densities of states are of both spins, and are converged to about 5%, except beside narrow peaks and in dips. Those at the Fermi level are averaged over about 0.1 eV, so beside a steep edge they take in its tail.", "The rest of the states lies in shells that aren't named, such as most elements' outer s, or in no orbital, as between the atoms. Most metals' empty p shells aren't projected on, so their neighbours' counts and shares take in part of that weight.", "The d shell of Gd is wide enough to take in part of the neighbours' states, so its weight in the filled states and at the Fermi level can be too high.", "These states are calculated without spin–orbit coupling, which would split Gd 4f.", "The remaining notes are on the crystal's structure and ground state.", "A non-collinear magnetic order, of which none was calculated, may be lower.", "r²SCAN can choose the wrong magnetic order in a metal."], "caution": "The crystal's structure or ground state is in some doubt; see the notes after the results.", "values": {"filled_shells": {"Gd 5d": {"electrons_per_atom": 2.2, "centre_eV": -1.92, "lower_mark_eV": -5.6, "upper_mark_eV": -0.6}, "Gd 4f": {"electrons_per_atom": 7.0, "centre_eV": -5.64, "lower_mark_eV": -5.7, "upper_mark_eV": -5.6}, "Ga 4s": {"electrons_per_atom": 1.3, "centre_eV": -6.39, "lower_mark_eV": -7.6, "upper_mark_eV": -3.5}, "Ga 4p": {"electrons_per_atom": 3.0, "centre_eV": -1.85, "lower_mark_eV": -3.9, "upper_mark_eV": -0.7}}, "states_at_the_fermi_level_per_eV_per_atom": 0.12, "mean_states_per_eV_per_atom_in_ranges_from_the_fermi_level": {"−1.5 to 0 eV": 0.64, "−0.3 to 0 eV": 0.14, "0 to 0.3 eV": 0.34, "0 to 1.5 eV": 1.37}, "shares_at_the_fermi_level_percent": {"Gd 5d": 56, "Ga 4p": 29, "Gd 4f": 3, "Ga 4s": 1, "the rest": 11}, "states_at_the_fermi_level_per_eV_per_atom_of_its_element": {"Gd 5d": 0.2, "Gd 4f": 0.01, "Ga 4s": 0.002, "Ga 4p": 0.1}}, "structure": {"cell": {"a": 7.325, "c": 4.449}, "sites": [["Gd", "3f", 0.4244, 0, 0], ["Mg", "3g", 0.7569, 0, 0.5], ["Ga", "1a", 0, 0, 0], ["Ga", "2d", "1/3", "2/3", 0.5]], "relaxed_in": "r²SCAN", "starting_structure": "a calculated one from the Materials Project"}, "ground_state": {"method": "r²SCAN", "program": "our DFT code", "energy_above_hull_meV_per_atom": 0, "magnetic_order": "antiferromagnetic", "kind_of_order_is_decided_in_this_method": false}, "notes_on_the_results": {"notes": ["Within 1.5 eV of the Fermi level the density of states, per eV and atom and averaged over about 0.1 eV, is highest (7.32) at the upper end of that range. Within 1.5 eV of the Fermi level it is lowest (0.10) at −0.05 eV.", "The remaining notes are on the crystal's structure and ground state.", "The magnetic order is undecided, since the lowest states are too close to rank with confidence.", "In its magnetic order, a distortion shifts atoms by up to 0.01 Å, which is averaged out in the structure that is given."]}, "run_times": {"this_property": ["Our DFT code, r²SCAN single point with density of states (18 atoms, 120 k-points, 810-point k-mesh for the density of states, spin-polarised): 5.7 min on 16 vCPUs (AMD EPYC)."]}}